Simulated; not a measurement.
{"material": "amorphous Hf₂Si₂O₅N₂", "defect": "Os in place of Hf", "method": "These results are calculated by density functional theory, in the hybrid HSE06 unless a key names another functional. The film is modelled by 6 periodic cells, with no surface, which were chosen from 12 for a low energy, a wide gap and few dangling bonds. First the learned potential PET-MAD-S 1.6 quenched them from the melt at about 70 K/ps, with springs to keep hot anions from pairing. r²SCAN then aged each by keeping whichever of over 100 local disturbances lowered it, and r²SCAN+rVV10 relaxed it to zero stress. Plain r²SCAN then relaxed its atoms once more. Each site is a random Hf atom of a cell. The film only relaxes about the defect, and isn't melted or annealed with it, so an impurity that was there during growth may be bonded otherwise. Our plane-wave PAW DFT code relaxed each charge at fixed volume and spin, first in r²SCAN (500 eV) from distorted starts and from the neighbouring charges' structures, and then in HSE06 (450 eV) from the best of those, at Γ. Spin–orbit coupling and zero-point motion are left out. Charged cells have Kumagai and Oba's correction, and vertical levels that of Gake et al., both in our own code, with the film's dielectric constants from perturbation theory in r²SCAN, at Γ in one to three of its cells.", "known_error": "In our tests, mostly on vacancies, H and main-group guests in oxides and nitrides, a site's thermodynamic level in HSE06 moved by 0.05 eV in VASP at the same structures (root mean square), by 0.2 in a cell four times as large, and by 0.2 with 60% more starts, which moved a mean of six sites by 0.1. Most hardly moved, and a few by 1 eV or more. Those starts moved HSE06's vertical levels by 0.4 eV, and formation energies in both HSE06 and r²SCAN by 0.2, apart from two sites in Si₃N₄. Where we compared them, HSE06's gaps of such cells lay from about 1.5 eV under measured ones (SiO₂ and AlN) to about 1 over (Nb₂O₅), so whether a level near an edge is in a real film's gap isn't settled.", "check_against_measurements": "We found no measured level of an identified defect in an amorphous nitride. In HSE06, eleven vertical levels in amorphous oxides were 0.9 eV from measured absorption, photoemission and detrapping energies (root mean square), which misses our bar of 0.6, though an absorption also has the attraction that these leave out. The error in a change was 1.2 eV, against 2.1 for predicting none. HSE06's thermodynamic levels in two silicate glasses failed against redox potentials in melts: under 80% of pairs were in order, and changes were worse than predicting none. A melt compensates each charge and these cells don't, and the errors follow the defect's charge, by about 1 eV for each unit.", "definitions": "A level is the Fermi level at which two relaxed charges are equal in energy, whatever barrier lies between them. A vertical level keeps the atoms of its first charge, and has no attraction between electron and hole. Each method's edges are its own highest filled and lowest empty levels of the same cell with nothing added. They can be tail states, and they and the film's own traps can lie on the miscoordinated atoms that a fast quench leaves. U is the level at which a charge gains an electron less that at which it loses one. It is given only at sites where every carrier is on or beside the defect, and the spin on the Os changes in both steps with no bond between anions made or broken, so its mean needn't be the difference of the mean levels. A carrier counts as spread if under about half of it lies in a sphere of 15 atoms' volume. So small a cell can't hold a shallow, hydrogen-like state. A state with no unpaired electron is spin-restricted. Each method has its own state of each charge, which is the lowest that it found, except that one with a spread carrier has to be 0.7 eV lower to count, and one with a carrier trapped elsewhere 0.5 eV. Charges that weren't tried can be lower, as the film itself can trap further carriers. A bond is any contact within 0.45 Å of the covalent radii's sum that no third atom bridges at over 80°. Formation energies have the Fermi level at the method's own valence edge, and exchange atoms with hcp Os and hcp Hf. They leave out what the glass itself gained, where undoing the defect shows a gain. If the Os held all the change, its formal valence would be the charge plus 4. An atom's spin or share is that in its Voronoi cell.", "charges_tried": ["+2", "+1", "0", "−1", "−2"], "site": "5 of 6", "place_angstrom": [9.91, 1.91, 2.24], "bonds_of_the_Hf_that_was_there_in_r2scan": "O at 1.95, O at 1.96, N at 2.04, N at 2.12, N at 2.65 Å", "the_host_cells_atoms_by_number_of_bonds_in_r2scan": {"Hf": {"4": 2, "5": 2, "6": 10, "7": 6}, "N": {"3": 11, "4": 8, "5": 1}, "O": {"2": 23, "3": 24, "4": 3}, "Si": {"4": 20}}, "structure_before_relaxing_made_from_the_r2scan_host": {"lattice_angstrom": [[10.618, -0.481, -0.106], [-0.513, 11.614, -0.284], [-0.089, -0.256, 11.61]], "positions_angstrom": {"Hf1": [6.09, 10.87, 4.7], "Hf2": [5.88, 0.7, 11.68], "Hf3": [9.76, 3.67, 6.21], "Hf4": [1.76, 4.45, 9.17], "Hf5": [2.47, 8.96, 8.69], "Hf6": [1.46, 0.13, 4.27], "Hf7": [2.86, 9.08, 4.97], "Hf8": [1.27, 7.53, 0.09], "Hf9": [4.61, 1.4, 3.72], "Hf10": [6.99, 8.47, 8.68], "Hf11": [1.08, 6.0, 3.4], "Hf12": [9.9, 6.25, 8.95], "Hf13": [1.81, 0.58, 9.73], "Hf14": [5.32, -0.4, 8.41], "Hf15": [8.43, -0.03, 9.3], "Hf16": [5.89, 6.72, 4.88], "Hf17": [1.42, 6.44, 6.51], "Hf18": [10.07, 9.62, 10.82], "Hf19": [10.38, 9.17, 7.0], "N20": [6.14, 7.63, 6.65], "N21": [10.36, 0.13, 10.39], "N22": [6.43, 0.44, 9.86], "N23": [4.68, 5.22, 5.79], "N24": [2.71, 1.22, 2.49], "N25": [1.7, 9.86, 3.48], "N26": [3.56, 3.17, 3.98], "N27": [1.33, 4.07, 2.5], "N28": [8.08, 9.82, 10.1], "N29": [0.23, 5.09, 7.69], "N30": [3.77, 3.9, 9.77], "N31": [4.62, 10.05, 6.0], "N32": [8.84, 2.13, 9.4], "N33": [4.44, 7.88, 3.98], "N34": [3.41, 7.6, 6.94], "N35": [6.13, 10.68, 0.53], "N36": [3.26, 1.52, 11.28], "N37": [-0.24, 3.24, 0.46], "N38": [10.15, 5.33, 4.83], "N39": [0.63, 1.97, 3.83], "O40": [10.26, 7.29, 3.1], "O41": [2.8, 5.41, 7.72], "O42": [8.35, 2.83, 2.98], "O43": [2.47, 7.1, 2.05], "O44": [5.02, 6.34, 1.87], "O45": [7.47, 2.22, 0.49], "O46": [5.77, 5.27, 11.04], "O47": [8.82, 7.84, 8.15], "O48": [6.4, 3.51, 9.19], "O49": [4.63, 1.17, 7.47], "O50": [4.69, 9.06, 8.51], "O51": [9.15, 0.14, 1.98], "O52": [9.87, 9.94, 2.9], "O53": [4.3, 8.8, 1.39], "O54": [5.83, 2.0, 2.27], "O55": [2.04, 4.97, 5.07], "O56": [7.78, 6.66, 4.2], "O57": [4.47, 3.91, 0.88], "O58": [8.12, 3.71, 7.21], "O59": [2.02, 1.0, 7.81], "O60": [5.23, 5.86, 8.55], "O61": [1.74, 7.43, 4.76], "O62": [2.45, 8.1, 10.43], "O63": [8.56, 4.93, 9.47], "O64": [5.99, 1.1, 5.02], "O65": [6.79, 4.5, 1.77], "O66": [2.13, 4.4, -0.09], "O67": [7.2, 9.95, 3.24], "O68": [10.13, 1.73, 6.39], "O69": [0.36, 5.96, 1.21], "O70": [8.37, 9.26, 0.91], "O71": [1.72, 9.71, 6.63], "O72": [3.01, 10.9, 9.09], "O73": [3.08, 0.7, 5.34], "O74": [7.27, -1.31, 8.09], "O75": [9.26, 10.97, 7.5], "O76": [0.87, 5.91, 10.16], "O77": [10.39, 10.8, 5.43], "O78": [0.55, 10.12, 9.12], "O79": [3.05, 3.07, 6.58], "O80": [-0.44, 8.03, 10.62], "O81": [4.67, 10.92, 3.02], "O82": [0.99, 2.65, 9.65], "O83": [9.69, 7.99, 5.55], "O84": [0.76, 7.8, 7.92], "O85": [1.76, -0.21, 0.22], "O86": [0.51, 9.14, 1.12], "O87": [6.41, 8.04, 10.59], "O88": [8.33, -0.1, 5.69], "O89": [3.76, 11.34, 0.65], "Si90": [7.13, 2.93, 1.91], "Si91": [9.35, 6.81, 4.5], "Si92": [3.2, 1.47, 6.83], "Si93": [5.55, 5.13, 0.95], "Si94": [10.17, 1.83, 10.39], "Si95": [4.04, 7.54, 2.38], "Si96": [8.38, 10.25, 2.23], "Si97": [0.35, 9.21, 2.73], "Si98": [4.81, 8.63, 6.88], "Si99": [9.75, 0.18, 6.35], "Si100": [8.0, 3.52, 8.86], "Si101": [7.07, 9.29, 11.37], "Si102": [0.84, 4.42, 0.93], "Si103": [4.27, 6.06, 7.24], "Si104": [4.78, 10.32, 1.49], "Si105": [3.4, 3.22, 11.27], "Si106": [2.08, 2.71, 3.21], "Si107": [3.43, 4.12, 5.36], "Si108": [5.3, 4.61, 9.61], "Si109": [2.92, 0.67, 0.92], "Os110": [9.91, 1.91, 2.24]}}, "gap_in_hse06_ev": 4.62, "gap_in_r2scan_ev": 3.65, "levels": [{"charges": "+2/+1", "above_valence_edge_in_hse06_ev": 1.98, "below_conduction_edge_in_hse06_ev": 2.64, "above_valence_edge_in_r2scan_ev": 1.53}, {"charges": "+1/0", "above_valence_edge_in_hse06_ev": 1.7, "below_conduction_edge_in_hse06_ev": 2.92, "above_valence_edge_in_r2scan_ev": 1.25}, {"charges": "0/−1", "above_valence_edge_in_hse06_ev": 2.49, "below_conduction_edge_in_hse06_ev": 2.13, "above_valence_edge_in_r2scan_ev": 1.82}, {"charges": "−1/−2", "above_valence_edge_in_hse06_ev": 3.12, "below_conduction_edge_in_hse06_ev": 1.5, "above_valence_edge_in_r2scan_ev": 2.48}, {"charges": "+2/0", "above_valence_edge_in_hse06_ev": 1.84, "below_conduction_edge_in_hse06_ev": 2.78, "above_valence_edge_in_r2scan_ev": 1.39}], "vertical_levels": [{"from_charge": "+2", "to_charge": "+1", "above_valence_edge_in_hse06_ev": 3.28, "below_conduction_edge_in_hse06_ev": 1.34}, {"from_charge": "+1", "to_charge": "+2", "above_valence_edge_in_hse06_ev": -0.33, "below_conduction_edge_in_hse06_ev": 4.95, "notes_on_hse06": ["Here it lies within the valence band."]}, {"from_charge": "+1", "to_charge": "0", "above_valence_edge_in_hse06_ev": 2.45, "below_conduction_edge_in_hse06_ev": 2.17}, {"from_charge": "0", "to_charge": "+1", "above_valence_edge_in_hse06_ev": 0.97, "below_conduction_edge_in_hse06_ev": 3.65}, {"from_charge": "0", "to_charge": "−1", "above_valence_edge_in_hse06_ev": 4.2, "below_conduction_edge_in_hse06_ev": 0.42}, {"from_charge": "−1", "to_charge": "0", "above_valence_edge_in_hse06_ev": 1.12, "below_conduction_edge_in_hse06_ev": 3.5}, {"from_charge": "−1", "to_charge": "−2", "above_valence_edge_in_hse06_ev": 4.18, "below_conduction_edge_in_hse06_ev": 0.44}, {"from_charge": "−2", "to_charge": "−1", "above_valence_edge_in_hse06_ev": 2.06, "below_conduction_edge_in_hse06_ev": 2.56}], "u_by_charge_in_hse06_ev": {"+1": -0.28, "0": 0.8, "−1": 0.62}, "states_in_hse06": [{"charge": "+2", "unpaired_electrons": 0, "carriers": "on or beside the defect", "lowest_of_the_charges_tried_at_fermi_levels": "below 1.84 eV", "formation_energy_in_r2scan_ev": 5.73, "correction_included_in_hse06_ev": 0.2, "bonds_of_the_added_Os": "N at 1.64, N at 2.00, O at 2.01, O at 2.01, N at 2.11, O at 2.41 Å", "unpaired_electrons_tried_in_either_method": [0, 2], "starts": {"HSE06": 1, "r²SCAN": 19}, "largest_force_ev_per_angstrom": 0.022, "relaxed_positions_of_atoms_that_moved_over_0.15_angstrom": {"Hf1": [6.15, 10.63, 4.63], "Hf2": [5.79, 0.55, 11.58], "Hf6": [1.46, 0.25, 4.01], "Hf9": [4.78, 1.3, 3.77], "Hf13": [1.98, 0.5, 9.63], "Hf14": [5.36, -0.41, 8.25], "N21": [9.82, 0.3, 11.07], "N23": [4.8, 5.25, 5.91], "N24": [2.86, 1.45, 2.4], "N25": [1.6, 10.0, 3.48], "N26": [4.07, 3.33, 3.88], "N27": [1.6, 4.09, 2.53], "N35": [5.99, 10.52, 0.32], "N36": [3.43, 1.45, 11.23], "N37": [-0.41, 3.39, 0.46], "N39": [0.23, 1.29, 2.41], "O42": [8.56, 2.55, 2.6], "O44": [4.99, 6.17, 2.17], "O45": [7.5, 1.98, 0.38], "O46": [5.5, 5.13, 11.27], "O48": [6.4, 3.56, 9.33], "O49": [4.67, 1.15, 7.29], "O51": [8.36, 0.0, 2.3], "O53": [4.37, 8.66, 1.41], "O54": [5.83, 1.79, 2.12], "O55": [2.26, 5.07, 4.98], "O56": [7.84, 6.55, 4.29], "O57": [4.09, 3.84, 1.17], "O64": [6.18, 0.91, 4.97], "O65": [6.67, 4.23, 1.8], "O66": [1.97, 4.2, -0.11], "O67": [7.1, 9.43, 3.24], "O68": [10.0, 1.78, 6.02], "O73": [3.08, 0.8, 5.16], "O75": [9.35, 11.14, 7.45], "O77": [10.52, 11.02, 5.27], "O78": [0.45, 10.29, 9.18], "O79": [3.12, 3.09, 6.39], "O82": [0.93, 2.43, 9.7], "O85": [1.69, -0.04, 0.15], "O87": [6.48, 7.93, 10.44], "O88": [8.42, -0.39, 5.57], "O89": [3.65, 11.19, 0.66], "Si90": [7.18, 2.69, 1.82], "Si93": [5.4, 4.98, 1.18], "Si96": [8.18, 10.08, 2.27], "Si101": [7.05, 9.22, 11.24], "Si106": [3.01, 3.19, 2.61], "Si107": [3.63, 4.18, 5.28], "Os110": [9.58, 1.31, 1.39]}}, {"charge": "+1", "unpaired_electrons": 1, "carriers": "on or beside the defect", "formation_energy_in_r2scan_ev": 7.26, "correction_included_in_hse06_ev": 0.06, "bonds_of_the_added_Os": "N at 1.80, O at 1.88, N at 1.93, O at 1.98, N at 2.25 Å", "atoms_with_most_spin": [{"atom": "Os110", "spin": 0.65}], "other_minima": [{"uncorrected_energy_over_this_in_hse06_ev": 0.23, "unpaired_electrons": 1}, {"uncorrected_energy_over_this_in_hse06_ev": 0.39, "unpaired_electrons": 3}], "unpaired_electrons_tried_in_either_method": [1, 3], "starts": {"HSE06": 3, "r²SCAN": 18}, "largest_force_ev_per_angstrom": 0.031, "relaxed_positions_of_atoms_that_moved_over_0.15_angstrom": {"N20": [5.99, 7.48, 6.69], "N27": [1.15, 4.0, 2.58], "N37": [-0.2, 3.12, 0.56], "N39": [0.58, 1.83, 3.58], "O42": [8.48, 2.9, 2.83], "O45": [7.36, 2.3, 0.37], "O51": [8.96, 0.43, 2.17], "O52": [9.91, 10.07, 2.82], "O68": [10.18, 1.77, 6.2], "O70": [8.46, 9.52, 0.86], "Si96": [8.39, 10.48, 2.23], "Os110": [10.07, 2.07, 2.26]}}, {"charge": "0", "unpaired_electrons": 0, "carriers": "on or beside the defect", "lowest_of_the_charges_tried_at_fermi_levels": "above 1.84 eV and below 2.49 eV", "formation_energy_in_r2scan_ev": 8.51, "bonds_of_the_added_Os": "N at 1.85, O at 1.91, N at 1.96, O at 2.05, N at 2.25 Å", "other_minima": [{"uncorrected_energy_over_this_in_hse06_ev": 0.16, "unpaired_electrons": 2}, {"uncorrected_energy_over_this_in_hse06_ev": 0.49, "unpaired_electrons": 2}, {"uncorrected_energy_over_this_in_hse06_ev": 0.76, "unpaired_electrons": 4}], "unpaired_electrons_tried_in_either_method": [0, 2, 4], "starts": {"HSE06": 4, "r²SCAN": 20}, "largest_force_ev_per_angstrom": 0.033, "relaxed_positions_of_atoms_that_moved_over_0.15_angstrom": {"N20": [6.03, 7.52, 6.68], "N39": [0.6, 1.82, 3.57], "O42": [8.45, 2.93, 2.91], "O45": [7.37, 2.32, 0.39], "O51": [8.93, 0.47, 2.16], "O52": [9.9, 10.08, 2.82], "O68": [10.18, 1.76, 6.23], "O70": [8.47, 9.55, 0.86], "Si96": [8.39, 10.54, 2.23], "Os110": [10.08, 2.16, 2.28]}}, {"charge": "−1", "unpaired_electrons": 1, "carriers": "on or beside the defect", "lowest_of_the_charges_tried_at_fermi_levels": "above 2.49 eV and below 3.12 eV", "formation_energy_in_r2scan_ev": 10.33, "correction_included_in_hse06_ev": 0.18, "bonds_of_the_added_Os": "N at 1.89, O at 1.91, N at 2.06, N at 2.14 Å", "atoms_with_most_spin": [{"atom": "Os110", "spin": 0.76}, {"atom": "O42", "spin": 0.1, "from_the_added_atom_angstrom": 1.9, "bonds": "Si at 1.60, Os at 1.91 Å"}], "other_minima": [{"uncorrected_energy_over_this_in_hse06_ev": 0.38, "unpaired_electrons": 3}], "unpaired_electrons_tried_in_either_method": [1, 3, 5], "starts": {"HSE06": 4, "r²SCAN": 21}, "largest_force_ev_per_angstrom": 0.014, "relaxed_positions_of_atoms_that_moved_over_0.15_angstrom": {"Hf2": [5.73, 0.63, 11.54], "Hf18": [9.9, 9.85, 11.05], "N27": [1.5, 4.06, 2.39], "N38": [10.2, 5.37, 4.98], "N39": [0.64, 2.11, 3.74], "O42": [8.34, 2.46, 2.75], "O45": [7.27, 2.21, 0.25], "O51": [9.67, -0.56, 1.32], "O52": [9.68, 9.71, 3.05], "O54": [5.8, 1.86, 2.15], "O67": [7.19, 10.32, 3.05], "O70": [7.97, 8.85, 1.0], "O87": [6.29, 7.99, 10.45], "Si90": [7.12, 2.76, 1.74], "Si96": [8.4, 10.06, 2.05], "Si101": [6.93, 9.17, 11.35], "Os110": [10.21, 2.61, 2.41]}}, {"charge": "−2", "unpaired_electrons": 2, "carriers": "on or beside the defect", "lowest_of_the_charges_tried_at_fermi_levels": "above 3.12 eV", "formation_energy_in_r2scan_ev": 12.81, "correction_included_in_hse06_ev": 0.62, "bonds_of_the_added_Os": "O at 1.97, N at 2.00, N at 2.13, N at 2.19 Å", "atoms_with_most_spin": [{"atom": "Os110", "spin": 1.5}, {"atom": "N39", "spin": 0.15, "from_the_added_atom_angstrom": 2.0, "bonds": "Si at 1.76, Os at 2.00, Hf at 2.07 Å"}, {"atom": "O42", "spin": 0.15, "from_the_added_atom_angstrom": 2.0, "bonds": "Si at 1.59, Os at 1.97 Å"}, {"atom": "N37", "spin": 0.1, "from_the_added_atom_angstrom": 2.2, "bonds": "Si at 1.66, Si at 1.70, Os at 2.19 Å"}], "other_minima": [{"uncorrected_energy_over_this_in_hse06_ev": 0.13, "unpaired_electrons": 2}, {"uncorrected_energy_over_this_in_hse06_ev": 0.91, "unpaired_electrons": 4}], "unpaired_electrons_tried_in_either_method": [0, 2, 4], "starts": {"HSE06": 3, "r²SCAN": 19}, "largest_force_ev_per_angstrom": 0.028, "relaxed_positions_of_atoms_that_moved_over_0.15_angstrom": {"Hf2": [5.75, 0.63, 11.57], "Hf18": [9.9, 9.86, 11.06], "N27": [1.59, 4.06, 2.35], "N35": [6.03, 10.63, 0.43], "N37": [-0.34, 3.43, 0.42], "N38": [10.21, 5.39, 5.01], "N39": [0.72, 2.19, 3.92], "O42": [8.35, 2.41, 2.84], "O44": [5.14, 6.27, 1.97], "O45": [7.34, 2.15, 0.3], "O51": [9.67, -0.57, 1.33], "O52": [9.66, 9.71, 3.06], "O54": [5.82, 1.85, 2.15], "O65": [6.83, 4.32, 1.77], "O67": [7.17, 10.29, 3.03], "O70": [7.97, 8.83, 0.99], "O87": [6.3, 7.99, 10.45], "Si90": [7.19, 2.71, 1.79], "Si96": [8.39, 10.04, 2.05], "Si101": [6.94, 9.17, 11.35], "Os110": [10.26, 2.76, 2.5]}}]}